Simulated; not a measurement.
{"formula": "NbPd2Au2", "space_group": "C2/m", "property": "electric field gradients and quadrupole couplings", "method": {"name": "r²SCAN", "program": "our DFT code", "known_error": "These runs use's own PAW data, which differ from the ground state's."}, "notes": ["The gradients are for atoms at rest. Vzz is the tensor's principal value of largest size. A coupling is the size of eQVzz/h, for the isotope's tabulated quadrupole moment Q (Stone, IAEA, INDC(NDS)-0833, 2021).", "Spin–orbit coupling is left out, which can move the gradients at and beside Au. In our tests it moved some heavy elements' by next to nothing, and Bi's in Bi₂Se₃ by over half."], "caution": "Some of these results are doubtful; see the notes after them.", "structure": {"cell": {"a": 8.929, "b": 3.947, "c": 6.363, "beta": 133.86}, "sites": [["Nb", "2a", 0, 0, 0], ["Pd", "4i", 0.3963, 0, 0.1873], ["Au", "4i", 0.2017, 0, 0.6025]], "relaxed_in": "r²SCAN", "starting_structure": "a guess, made by putting other elements into another crystal's structure, and relaxing or resizing it with learned potentials"}, "values": {"sites": {"Nb": {"Vzz_1e21_V_per_m2": -4.03, "asymmetry": 0.73, "isotope": "93Nb", "quadrupole_coupling_size_MHz": 31.2, "highest_NQR_line_MHz": 4.96}, "Pd": {"Vzz_1e21_V_per_m2": -4.24, "asymmetry": 0.31, "isotope": "105Pd", "quadrupole_coupling_size_MHz": 67.7, "highest_NQR_line_MHz": 19.9}, "Au": {"Vzz_1e21_V_per_m2": -6.02, "asymmetry": 0.8, "Vzz_axis": "at 47° to its shortest bond (to Au)", "isotope": "197Au", "quadrupole_coupling_size_MHz": 79.6, "highest_NQR_line_MHz": 43.8}}}, "ground_state": {"method": "r²SCAN", "program": "our DFT code", "energy_above_hull_meV_per_atom": 0, "magnetic_order": "none"}, "notes_on_the_results": {"notes": ["By Löwdin's projections in our DFT code, Au's d orbitals hold 9.60 electrons, and dxy + dx²−y² − (dxz + dyz)/2 − dz² is −0.05, with z along the axis of Vzz. These counts move charge from anions to cations, so they compare only between sites with like neighbours, and to about 0.03 electron. A positive imbalance makes Vzz more positive, but uneven p orbitals, which aren't counted, often outweigh it.", "The gradient at Pd is what is left of large parts that cancel. In our repeats of gradients over 0.3 × 10²¹ V/m² that passed our other checks, our DFT code's and VASP's sizes differed by over a quarter at 3 of 36 sites of Pd.", "The gradient at Au is less sure than the known error says. Those of linear gold(I) were 11 to 38% too small, and those of square-planar gold(III) up to 1.9 mm/s off, most of all where the measured one is near zero.", "At Nb and Pd, a coarser mesh of k-points may change the gradient by up to a quarter, or by 0.04 × 10²¹ V/m² where it is small."]}, "run_times": {"this_property": ["Our DFT code, r²SCAN single point with electric field gradients (5 atoms, 4,860 k-points): 25 s on 16 vCPUs (Intel Xeon).", "Our DFT code, r²SCAN single point with electric field gradients on a coarser k-mesh as a check (5 atoms, 2,592 k-points): 60 s on 4 vCPUs (Intel Xeon).", "Our DFT code, r²SCAN single point (5 atoms, 1,215 k-points): 40 s on 4 vCPUs (AMD EPYC).", "Together these used 13 vCPU-minutes."]}}